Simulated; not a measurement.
{"formula": "TlTh2(PO4)3", "space_group": "C2/c", "property": "electric field gradients and quadrupole couplings", "method": {"name": "r²SCAN", "program": "dft", "known_error": "In our tests on 74 crystals, 83 quadrupole couplings of various elements lay typically 10% from the measured ones, and within 25% four times in five, though small ones can be far off."}, "notes": ["The gradients are for atoms at rest. Vzz is the tensor's principal value of largest size. A coupling is the size of eQVzz/h, for the isotope's tabulated quadrupole moment Q (Stone, IAEA, INDC(NDS)-0833, 2021). A site's number counts its element's sites in the structure's order.", "Spin–orbit coupling is left out, which can move the gradients at and beside Tl and Th. In our tests it moved some heavy elements' by next to nothing, and Bi's in Bi₂Se₃ by over half.", "We haven't compared a gradient at Tl and Th with measurement, so the known error doesn't cover it.", "The remaining notes are on the crystal's structure and ground state.", "The gap in r²SCAN is typically 20 to 30% too narrow, by our tests.", "With spin–orbit coupling a gap in r²SCAN is usually too narrow, so it needn't be nearer the real one than the gap without."], "caution": "Some of these results are doubtful; see the notes after them.", "values": {"sites": {"Tl": {"Vzz_1e21_V_per_m2": 10.5, "asymmetry": 0.16}, "Th": {"Vzz_1e21_V_per_m2": -24.8, "asymmetry": 0.63, "isotope": "229Th", "quadrupole_coupling_size_MHz": 1862, "highest_NQR_line_MHz": 524}, "P1": {"Vzz_1e21_V_per_m2": -1.86, "asymmetry": 0.1}, "P2": {"Vzz_1e21_V_per_m2": 2.31, "asymmetry": 0.86}, "O1": {"Vzz_1e21_V_per_m2": 7.09, "asymmetry": 0.17, "Vzz_axis": "towards a neighbouring P", "isotope": "17O", "quadrupole_coupling_size_MHz": 4.39, "highest_NQR_line_MHz": 1.31}, "O2": {"Vzz_1e21_V_per_m2": 7.56, "asymmetry": 0.16, "Vzz_axis": "towards a neighbouring P", "isotope": "17O", "quadrupole_coupling_size_MHz": 4.68, "highest_NQR_line_MHz": 1.4}, "O3": {"Vzz_1e21_V_per_m2": 8.79, "asymmetry": 0.29, "Vzz_axis": "towards a neighbouring P", "isotope": "17O", "quadrupole_coupling_size_MHz": 5.44, "highest_NQR_line_MHz": 1.61}, "O4": {"Vzz_1e21_V_per_m2": 8.72, "asymmetry": 0.08, "Vzz_axis": "towards a neighbouring P", "isotope": "17O", "quadrupole_coupling_size_MHz": 5.4, "highest_NQR_line_MHz": 1.62}, "O5": {"Vzz_1e21_V_per_m2": 7.95, "asymmetry": 0.56, "Vzz_axis": "towards a neighbouring P", "isotope": "17O", "quadrupole_coupling_size_MHz": 4.92, "highest_NQR_line_MHz": 1.4}, "O6": {"Vzz_1e21_V_per_m2": 8.21, "asymmetry": 0.53, "Vzz_axis": "towards a neighbouring P", "isotope": "17O", "quadrupole_coupling_size_MHz": 5.08, "highest_NQR_line_MHz": 1.45}}}, "structure": {"cell": {"a": 17.81, "b": 6.909, "c": 8.179, "beta": 102.3}, "sites": [["Tl", "4e", 0, 0.0908, 0.25], ["Th", "8f", 0.1543, 0.4071, 0.0333], ["P", "4e", 0, 0.5924, 0.25], ["P", "8f", 0.1914, 0.0898, 0.6831], ["O", "8f", 0.0264, 0.2875, 0.9096], ["O", "8f", 0.0716, 0.467, 0.2442], ["O", "8f", 0.1444, 0.0957, 0.1524], ["O", "8f", 0.1548, 0.2551, 0.5714], ["O", "8f", 0.2034, 0.1512, 0.8706], ["O", "8f", 0.2241, 0.4498, 0.3299]], "relaxed_in": "r²SCAN", "starting_structure": "a guess, made by putting other elements into another crystal's structure, and relaxing or resizing it with learned potentials"}, "ground_state": {"method": "r²SCAN", "program": "dft", "energy_above_hull_meV_per_atom": 0, "magnetic_order": "none"}, "notes_on_the_results": {"notes": ["By Löwdin's projections, O3's p orbital along the axis of Vzz holds 1.53 electrons, and the two across it 1.76 each on average; O4's p orbital along the axis of Vzz holds 1.53 electrons, and the two across it 1.76 each on average; O6's p orbital along the axis of Vzz holds 1.54 electrons, and the two across it 1.74 each on average. These counts move charge from anions to cations, so they compare only between sites with like neighbours, and to about 0.03 electron. In our tests such counts followed large changes of a gradient, but not always those of about 10%.", "Where the asymmetry is near 1, Vzz's sign and axis say little."]}, "run_times": {"this_property": ["r²SCAN single point with electric field gradients (36 atoms, 100 k-points): 30 s on 16 vCPUs (Intel Xeon).", "r²SCAN single point (36 atoms, 100 k-points): 27 s on 16 vCPUs (Intel Xeon).", "Together these used 15 vCPU-minutes."]}}